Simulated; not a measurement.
{"formula": "Zr4N3", "space_group": "C2/m", "property": "orbital make-up of the electronic states", "method": {"name": "r²SCAN, with Löwdin's projections of the states", "program": "our DFT code", "known_error": "In our tests on 61 crystals, our DFT code and VASP agreed within 0.05 eV on a centre and 1 point on a share nine times in ten, but another choice of orbitals often changes a share by 10 to 60% of itself, and typically moves a centre by 0.1 eV, or by 0.3 for an early metal's d and 0.7 for a metal's p."}, "notes": ["Our DFT code projects the states on free atoms' orbitals, made orthogonal by Löwdin's method, and our own script averages over energy, so counts and shares are approximate.", "A shell's centre is the mean energy of the middle 80% of its filled states, over all its element's atoms, and its marks are the means around their 10% and 90% points. Its count includes its share of the bonds, so a formally empty shell has one too.", "What a shell has below the lowest energy that is counted, as in the 2s bands of N, O and F, is left out, so its count can be short.", "Energies are from the Fermi level, and states are counted down to −12 eV. A shell may have gaps between its marks, so its centre is a mean and needn't be a level. Weight in a distant band can pull a mark far out, and the centre too.", "Densities of states are of both spins, and are converged to about 5%, except beside narrow peaks and in dips. Those at the Fermi level are averaged over about 0.1 eV, so beside a steep edge they take in its tail.", "The rest of the states lies in shells that aren't named, such as most elements' outer s, or in no orbital, as between the atoms. Most metals' empty p shells aren't projected on, so their neighbours' counts and shares take in part of that weight."], "structure": {"cell": {"a": 10.785, "b": 3.262, "c": 5.615, "beta": 100.8}, "sites": [["Zr", "4i", 0.132, 0, 0.3681], ["Zr", "4i", 0.3735, 0, 0.1187], ["N", "2a", 0, 0, 0], ["N", "4i", 0.249, 0, 0.7534]], "relaxed_in": "r²SCAN", "starting_structure": "a calculated one from the Open Quantum Materials Database"}, "values": {"filled_shells": {"Zr 4d": {"electrons_per_atom": 2.6, "centre_eV": -3.23, "lower_mark_eV": -6.2, "upper_mark_eV": -0.5}, "N 2p": {"electrons_per_atom": 4.1, "centre_eV": -5.27, "lower_mark_eV": -6.5, "upper_mark_eV": -4.0}}, "states_at_the_fermi_level_per_eV_per_atom": 0.36, "mean_states_per_eV_per_atom_in_ranges_from_the_fermi_level": {"−1.5 to 0 eV": 0.34, "−0.3 to 0 eV": 0.36, "0 to 0.3 eV": 0.37, "0 to 1.5 eV": 0.45}, "shares_at_the_fermi_level_percent": {"Zr 4d": 83, "N 2p": 10, "the rest": 7}, "states_at_the_fermi_level_per_eV_per_atom_of_its_element": {"Zr 4d": 0.52, "N 2p": 0.086}}, "ground_state": {"method": "r²SCAN", "program": "our DFT code", "energy_above_hull_meV_per_atom": 1, "magnetic_order": "none"}, "notes_on_the_results": {"notes": ["Within 1.5 eV of the Fermi level the density of states, per eV and atom and averaged over about 0.1 eV, is highest (0.59) at +0.65 eV. Within 1.5 eV of the Fermi level it is lowest (0.28) at −0.75 eV."]}, "run_times": {"this_property": ["Our DFT code, r²SCAN single point with density of states (7 atoms, 847 k-points, 5,292-point k-mesh for the density of states): 24 s on 16 vCPUs (AMD EPYC)."]}}